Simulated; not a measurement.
{"material": "amorphous GaNbO₄ on 4H-SiC", "family": "amorphous insulators on GaN and silicon carbide", "design": {"channel": "4H-SiC", "host": "Nb", "guest": "Ga", "share": 0.5, "nitrogen": 0}, "what": "one periodic stack of amorphous GaNbO₄ and 4H-SiC(0001), with two interfaces", "formula": "Ga17Nb17C120H24O80Si120", "method": "Quenched from the melt with the learned potential PET-MAD, and partly relaxed in r²SCAN with the channel's inner planes held. The barriers use this stack's line-up, HSE06 edges for the channel, and dielectric-dependent PBE0 edges for the vibrating glass. The channel is two mirrored halves, whose backs are capped with hydrogen and face each other across a gap.", "check_against_measurements": {"summary": "Barriers for holes were compared with 18 photoemission values from three groups, mostly of simple oxides on GaN. A change of insulator within one group's values was 0.63 eV off, against 1.03 eV for predicting no change, but among the metal oxides alone it was hardly better than predicting no change. Barriers for electrons failed the same check (1.6 eV off, no better than no change), and oxynitrides, the interface's own dipole and the other properties are unchecked.", "properties": {"barrier for holes": {"bar": "missed, with an error in a change of 0.63 eV, where 0.5 was allowed and predicting no change gives 1.03", "least_change_taken_as_resolved": "0.65 eV"}}, "failed": {"barrier for electrons": "an error in a change of 1.63 eV, against a bar of 0.50 and 1.60 for predicting no change"}}, "known_limit": "Against 12 measured cases on GaN and SiC, ten of this method's conduction edges were within about 0.8 eV, as often high as low. MgO's was about 3 eV too low, and that of an oxide of Al and Ti 1.5 eV too high. So a change in the barrier for electrons between insulators was no better than predicting none.", "caveats": ["By our own rule, a cell is partly crystallised if its cations' strongest Bragg peak is over half a perfect crystal's. Glassy ones have 0.15 to 0.4 of it, and some lie between.", "The hybrid's gaps of these glasses can miss those of real films by about 2 eV either way. Silica's is 9.9 eV against a measured 8.9 (Afanas'ev and Stesmans, 2000), and MgO's barriers on GaN are 2.3 eV for holes and 0.1 for electrons, against a measured 1.2 and 2.8 (Supardan and colleagues, 2019)."], "quench_ps": 13.8, "partly_crystallised": false, "strongest_bragg_peak_of_the_cations": 0.24, "barriers_ev": {"electrons": 0.548, "holes": 1.948}, "r2scan_gap_at_one_k_point_ev": 2.491, "largest_force_left_ev_angstrom": 0.058, "structure_from_learned_potential": {"lattice_angstrom": [[9.228, 5.328, 0.0], [-9.228, 5.328, 0.0], [0.0, 0.0, 48.542]], "sites_fractional": [["Si", 0.0013, 0.5006, 0.5647], ["Si", 0.1634, 0.8321, 0.5658], ["Si", 0.0021, 0.9991, 0.5642], ["Si", 0.1655, 0.334, 0.5642], ["Si", 0.3324, 0.6705, 0.5651], ["Si", 0.3375, 0.1752, 0.5655], ["Si", 0.5035, 0.503, 0.565], ["Si", 0.6641, 0.8324, 0.5644], ["Si", 0.5012, 0.0025, 0.5634], ["Si", 0.6681, 0.3349, 0.5644], ["Si", 0.8319, 0.6684, 0.5647], ["Si", 0.8347, 0.1696, 0.564], ["C", 0.1662, 0.6686, 0.5519], ["C", 0.3316, 0.0026, 0.5533], ["C", 0.1682, 0.1682, 0.5518], ["C", 0.334, 0.5024, 0.5528], ["C", 0.4995, 0.8343, 0.5511], ["C", 0.5016, 0.3359, 0.5514], ["C", 0.6667, 0.6687, 0.5512], ["C", 0.8337, 0.0001, 0.5526], ["C", 0.6679, 0.168, 0.5511], ["C", 0.8352, 0.5023, 0.5522], ["C", 0.0001, 0.8332, 0.5516], ["C", 0.0007, 0.3352, 0.551], ["Si", 0.1664, 0.667, 0.5129], ["Si", 0.3325, 0.0005, 0.5133], ["Si", 0.1672, 0.1669, 0.5128], ["Si", 0.3335, 0.5006, 0.5132], ["Si", 0.4998, 0.8331, 0.5125], ["Si", 0.5, 0.3336, 0.5127], ["Si", 0.6665, 0.6669, 0.5126], ["Si", 0.8332, 0.9998, 0.513], ["Si", 0.667, 0.167, 0.5125], ["Si", 0.8337, 0.5006, 0.513], ["Si", 0.0001, 0.833, 0.5127], ["Si", 0.0001, 0.3339, 0.5125], ["C", 0.1667, 0.5, 0.4998], ["C", 0.3333, 0.8333, 0.4998], ["C", 0.1667, 1.0, 0.4998], ["C", 0.3333, 0.3333, 0.4998], ["C", 0.5, 0.6667, 0.4998], ["C", 0.5, 0.1667, 0.4998], ["C", 0.6667, 0.5, 0.4998], ["C", 0.8333, 0.8333, 0.4998], ["C", 0.6667, 1.0, 0.4998], ["C", 0.8333, 0.3333, 0.4998], ["C", 0.0, 0.6667, 0.4998], ["C", 0.0, 0.1667, 0.4998], ["Si", 0.1667, 0.5, 0.4608], ["Si", 0.3333, 0.8333, 0.4608], ["Si", 0.1667, 1.0, 0.4608], ["Si", 0.3333, 0.3333, 0.4608], ["Si", 0.5, 0.6667, 0.4608], ["Si", 0.5, 0.1667, 0.4608], ["Si", 0.6667, 0.5, 0.4608], ["Si", 0.8333, 0.8333, 0.4608], ["Si", 0.6667, 1.0, 0.4608], ["Si", 0.8333, 0.3333, 0.4608], ["Si", 0.0, 0.6667, 0.4608], ["Si", 0.0, 0.1667, 0.4608], ["C", 0.1667, 0.6667, 0.4478], ["C", 0.3333, 0.0, 0.4478], ["C", 0.1667, 0.1667, 0.4478], ["C", 0.3333, 0.5, 0.4478], ["C", 0.5, 0.8333, 0.4478], ["C", 0.5, 0.3333, 0.4478], ["C", 0.6667, 0.6667, 0.4478], ["C", 0.8333, 0.0, 0.4478], ["C", 0.6667, 0.1667, 0.4478], ["C", 0.8333, 0.5, 0.4478], ["C", 0.0, 0.8333, 0.4478], ["C", 0.0, 0.3333, 0.4478], ["Si", 0.1667, 0.6667, 0.4089], ["Si", 0.3333, 0.0, 0.4089], ["Si", 0.1667, 0.1667, 0.4089], ["Si", 0.3333, 0.5, 0.4089], ["Si", 0.5, 0.8333, 0.4089], ["Si", 0.5, 0.3333, 0.4089], ["Si", 0.6667, 0.6667, 0.4089], ["Si", 0.8333, 0.0, 0.4089], ["Si", 0.6667, 0.1667, 0.4089], ["Si", 0.8333, 0.5, 0.4089], ["Si", 0.0, 0.8333, 0.4089], ["Si", 0.0, 0.3333, 0.4089], ["C", 1.0, 0.5, 0.3961], ["C", 0.1667, 0.8333, 0.3961], ["C", 0.0, 0.0, 0.3961], ["C", 0.1667, 0.3333, 0.3961], ["C", 0.3333, 0.6667, 0.3961], ["C", 0.3333, 0.1667, 0.3961], ["C", 0.5, 0.5, 0.3961], ["C", 0.6667, 0.8333, 0.3961], ["C", 0.5, 1.0, 0.3961], ["C", 0.6667, 0.3333, 0.3961], ["C", 0.8333, 0.6667, 0.3961], ["C", 0.8333, 0.1667, 0.3961], ["Si", 1.0, 0.5, 0.3571], ["Si", 0.1667, 0.8333, 0.3571], ["Si", 0.0, 0.0, 0.3571], ["Si", 0.1667, 0.3333, 0.3571], ["Si", 0.3333, 0.6667, 0.3571], ["Si", 0.3333, 0.1667, 0.3571], ["Si", 0.5, 0.5, 0.3571], ["Si", 0.6667, 0.8333, 0.3571], ["Si", 0.5, 1.0, 0.3571], ["Si", 0.6667, 0.3333, 0.3571], ["Si", 0.8333, 0.6667, 0.3571], ["Si", 0.8333, 0.1667, 0.3571], ["C", 0.1667, 0.6667, 0.3441], ["C", 0.3333, 0.0, 0.3441], ["C", 0.1667, 0.1667, 0.3441], ["C", 0.3333, 0.5, 0.3441], ["C", 0.5, 0.8333, 0.3441], ["C", 0.5, 0.3333, 0.3441], ["C", 0.6667, 0.6667, 0.3441], ["C", 0.8333, 0.0, 0.3441], ["C", 0.6667, 0.1667, 0.3441], ["C", 0.8333, 0.5, 0.3441], ["C", 0.0, 0.8333, 0.3441], ["C", 0.0, 0.3333, 0.3441], ["H", 0.1667, 0.6667, 0.322], ["H", 0.3333, 0.0, 0.322], ["H", 0.1667, 0.1667, 0.322], ["H", 0.3333, 0.5, 0.322], ["H", 0.5, 0.8333, 0.322], ["H", 0.5, 0.3333, 0.322], ["H", 0.6667, 0.6667, 0.322], ["H", 0.8333, 0.0, 0.322], ["H", 0.6667, 0.1667, 0.322], ["H", 0.8333, 0.5, 0.322], ["H", 0.0, 0.8333, 0.322], ["H", 0.0, 0.3333, 0.322], ["Si", 0.9998, 0.5035, 0.9992], ["Si", 0.1649, 0.8327, 0.0013], ["Si", 0.0006, 0.9995, 0.9999], ["Si", 0.1681, 0.3341, 0.9992], ["Si", 0.3345, 0.6709, 0.9991], ["Si", 0.3352, 0.1673, 0.0001], ["Si", 0.4978, 0.5023, 0.9991], ["Si", 0.6693, 0.8356, 0.9999], ["Si", 0.5027, 0.0058, 0.0003], ["Si", 0.6656, 0.3348, 0.0016], ["Si", 0.8321, 0.6704, 0.0011], ["Si", 0.8338, 0.171, 0.9996], ["C", 0.1663, 0.6665, 0.0128], ["C", 0.334, 0.001, 0.0128], ["C", 0.1679, 0.1667, 0.0126], ["C", 0.3321, 0.5027, 0.0123], ["C", 0.5024, 0.8374, 0.0124], ["C", 0.4984, 0.3352, 0.013], ["C", 0.6647, 0.6681, 0.0132], ["C", 0.835, 0.0028, 0.0123], ["C", 0.6673, 0.169, 0.0138], ["C", 0.8338, 0.5027, 0.0127], ["C", 0.9998, 0.8349, 0.0138], ["C", 0.0015, 0.337, 0.0121], ["Si", 0.1665, 0.6659, 0.0518], ["Si", 0.3336, 0.0004, 0.0519], ["Si", 0.1669, 0.1666, 0.0517], ["Si", 0.333, 0.5006, 0.0514], ["Si", 0.5006, 0.834, 0.0516], ["Si", 0.4993, 0.3337, 0.0519], ["Si", 0.6659, 0.6669, 0.0519], ["Si", 0.8336, 0.0005, 0.0515], ["Si", 0.6668, 0.1667, 0.0522], ["Si", 0.8337, 0.5005, 0.0518], ["Si", 0.9999, 0.8338, 0.0522], ["Si", 0.0005, 0.3343, 0.0514], ["C", 0.1667, 0.5, 0.0647], ["C", 0.3333, 0.8333, 0.0647], ["C", 0.1667, 1.0, 0.0647], ["C", 0.3333, 0.3333, 0.0647], ["C", 0.5, 0.6667, 0.0647], ["C", 0.5, 0.1667, 0.0647], ["C", 0.6667, 0.5, 0.0647], ["C", 0.8333, 0.8333, 0.0647], ["C", 0.6667, 1.0, 0.0647], ["C", 0.8333, 0.3333, 0.0647], ["C", 0.0, 0.6667, 0.0647], ["C", 0.0, 0.1667, 0.0647], ["Si", 0.1667, 0.5, 0.1037], ["Si", 0.3333, 0.8333, 0.1037], ["Si", 0.1667, 1.0, 0.1037], ["Si", 0.3333, 0.3333, 0.1037], ["Si", 0.5, 0.6667, 0.1037], ["Si", 0.5, 0.1667, 0.1037], ["Si", 0.6667, 0.5, 0.1037], ["Si", 0.8333, 0.8333, 0.1037], ["Si", 0.6667, 1.0, 0.1037], ["Si", 0.8333, 0.3333, 0.1037], ["Si", 0.0, 0.6667, 0.1037], ["Si", 0.0, 0.1667, 0.1037], ["C", 0.1667, 0.6667, 0.1167], ["C", 0.3333, 0.0, 0.1167], ["C", 0.1667, 0.1667, 0.1167], ["C", 0.3333, 0.5, 0.1167], ["C", 0.5, 0.8333, 0.1167], ["C", 0.5, 0.3333, 0.1167], ["C", 0.6667, 0.6667, 0.1167], ["C", 0.8333, 0.0, 0.1167], ["C", 0.6667, 0.1667, 0.1167], ["C", 0.8333, 0.5, 0.1167], ["C", 0.0, 0.8333, 0.1167], ["C", 0.0, 0.3333, 0.1167], ["Si", 0.1667, 0.6667, 0.1556], ["Si", 0.3333, 0.0, 0.1556], ["Si", 0.1667, 0.1667, 0.1556], ["Si", 0.3333, 0.5, 0.1556], ["Si", 0.5, 0.8333, 0.1556], ["Si", 0.5, 0.3333, 0.1556], ["Si", 0.6667, 0.6667, 0.1556], ["Si", 0.8333, 0.0, 0.1556], ["Si", 0.6667, 0.1667, 0.1556], ["Si", 0.8333, 0.5, 0.1556], ["Si", 0.0, 0.8333, 0.1556], ["Si", 0.0, 0.3333, 0.1556], ["C", 1.0, 0.5, 0.1685], ["C", 0.1667, 0.8333, 0.1685], ["C", 0.0, 0.0, 0.1685], ["C", 0.1667, 0.3333, 0.1685], ["C", 0.3333, 0.6667, 0.1685], ["C", 0.3333, 0.1667, 0.1685], ["C", 0.5, 0.5, 0.1685], ["C", 0.6667, 0.8333, 0.1685], ["C", 0.5, 1.0, 0.1685], ["C", 0.6667, 0.3333, 0.1685], ["C", 0.8333, 0.6667, 0.1685], ["C", 0.8333, 0.1667, 0.1685], ["Si", 1.0, 0.5, 0.2075], ["Si", 0.1667, 0.8333, 0.2075], ["Si", 0.0, 0.0, 0.2075], ["Si", 0.1667, 0.3333, 0.2075], ["Si", 0.3333, 0.6667, 0.2075], ["Si", 0.3333, 0.1667, 0.2075], ["Si", 0.5, 0.5, 0.2075], ["Si", 0.6667, 0.8333, 0.2075], ["Si", 0.5, 1.0, 0.2075], ["Si", 0.6667, 0.3333, 0.2075], ["Si", 0.8333, 0.6667, 0.2075], ["Si", 0.8333, 0.1667, 0.2075], ["C", 0.1667, 0.6667, 0.2205], ["C", 0.3333, 0.0, 0.2205], ["C", 0.1667, 0.1667, 0.2205], ["C", 0.3333, 0.5, 0.2205], ["C", 0.5, 0.8333, 0.2205], ["C", 0.5, 0.3333, 0.2205], ["C", 0.6667, 0.6667, 0.2205], ["C", 0.8333, 0.0, 0.2205], ["C", 0.6667, 0.1667, 0.2205], ["C", 0.8333, 0.5, 0.2205], ["C", 0.0, 0.8333, 0.2205], ["C", 0.0, 0.3333, 0.2205], ["H", 0.1667, 0.6667, 0.2425], ["H", 0.3333, 0.0, 0.2425], ["H", 0.1667, 0.1667, 0.2425], ["H", 0.3333, 0.5, 0.2425], ["H", 0.5, 0.8333, 0.2425], ["H", 0.5, 0.3333, 0.2425], ["H", 0.6667, 0.6667, 0.2425], ["H", 0.8333, 0.0, 0.2425], ["H", 0.6667, 0.1667, 0.2425], ["H", 0.8333, 0.5, 0.2425], ["H", 0.0, 0.8333, 0.2425], ["H", 0.0, 0.3333, 0.2425], ["Ga", 0.8942, 0.2569, 0.7713], ["O", 0.8289, 0.6835, 0.5981], ["O", 0.8852, 0.1084, 0.7517], ["O", 0.147, 0.817, 0.6002], ["O", 0.9643, 0.759, 0.9195], ["Ga", 0.4953, 0.2901, 0.7057], ["Nb", 0.9782, 0.1398, 0.8977], ["O", 0.9944, 0.5096, 0.9644], ["O", 0.3212, 0.4532, 0.7438], ["O", 0.6866, 0.3437, 0.6944], ["O", 0.73, 0.5747, 0.7524], ["O", 0.9788, 0.0058, 0.6988], ["Nb", 0.2527, 0.5571, 0.7615], ["O", 0.6126, 0.3789, 0.8042], ["O", 0.2681, 0.705, 0.7402], ["O", 0.6256, 0.4909, 0.6437], ["Nb", 0.8312, 0.0127, 0.7177], ["O", 0.3435, 0.2019, 0.6003], ["O", 0.3467, 0.5197, 0.9088], ["O", 0.0528, 0.2161, 0.6441], ["O", 0.4566, 0.9037, 0.8174], ["O", 0.0635, 0.4286, 0.7683], ["O", 0.6671, 0.3309, 0.5974], ["O", 0.17, 0.3189, 0.9658], ["O", 0.7607, 0.0896, 0.8812], ["Ga", 0.1611, 0.1661, 0.6174], ["O", 0.4891, 0.2828, 0.7444], ["O", 0.977, 0.2799, 0.9176], ["O", 0.4994, 0.8113, 0.915], ["O", 0.3349, 0.0987, 0.8095], ["O", 0.1061, 0.2985, 0.6975], ["Ga", 0.5008, 0.2227, 0.8243], ["Nb", 0.9748, 0.331, 0.8409], ["Nb", 0.973, 0.3178, 0.6252], ["O", 0.0202, 0.999, 0.5981], ["Ga", 0.3406, 0.9513, 0.7933], ["O", 0.5288, 0.1973, 0.648], ["Nb", 0.6877, 0.2074, 0.8844], ["O", 0.039, 0.2184, 0.8612], ["O", 0.3087, 0.5558, 0.6879], ["Ga", 0.166, 0.1604, 0.9503], ["O", 0.5067, 0.9975, 0.597], ["Ga", 0.6898, 0.6385, 0.72], ["O", 0.8378, 0.2951, 0.6513], ["O", 0.3365, 0.1619, 0.965], ["Ga", 0.8908, 0.3371, 0.9438], ["O", 0.67, 0.8386, 0.9653], ["O", 0.8796, 0.2353, 0.8094], ["Ga", 0.533, 0.3234, 0.6211], ["Ga", 0.0231, 0.8615, 0.6262], ["Ga", 0.5106, 0.8531, 0.9509], ["O", 0.5073, 0.0142, 0.9657], ["Ga", 0.1721, 0.6722, 0.6226], ["O", 0.8564, 0.3654, 0.8647], ["Nb", 0.3077, 0.7168, 0.823], ["O", 0.0526, 0.7237, 0.6478], ["O", 0.7516, 0.1028, 0.6975], ["O", 0.0207, 0.5412, 0.6963], ["O", 0.5627, 0.2008, 0.8568], ["O", 0.1491, 0.042, 0.6461], ["Ga", 0.3229, 0.4114, 0.707], ["O", 0.3294, 0.7116, 0.8635], ["Nb", 0.6483, 0.3877, 0.7656], ["O", 0.4005, 0.9779, 0.7577], ["Nb", 0.099, 0.7128, 0.9345], ["O", 0.0157, 0.497, 0.5988], ["Nb", 0.02, 0.7058, 0.6868], ["O", 0.3452, 0.6935, 0.9656], ["O", 0.4755, 0.3299, 0.9207], ["O", 0.12, 0.499, 0.6436], ["O", 0.8507, 0.6831, 0.6985], ["O", 0.6273, 0.0052, 0.6481], ["Nb", 0.6549, 0.1889, 0.6733], ["O", 0.8439, 0.8002, 0.6436], ["O", 0.6561, 0.3242, 0.9682], ["O", 0.1526, 0.82, 0.968], ["O", 0.0064, 0.9963, 0.9658], ["O", 0.1795, 0.8553, 0.7058], ["O", 0.6604, 0.6509, 0.9196], ["O", 0.522, 0.5068, 0.5983], ["O", 0.8541, 0.9519, 0.9136], ["O", 0.4712, 0.091, 0.7016], ["O", 0.8477, 0.1848, 0.5976], ["Nb", 0.8176, 0.7922, 0.9361], ["O", 0.1873, 0.7651, 0.8039], ["Ga", 0.1214, 0.1441, 0.6771], ["O", 0.4948, 0.5029, 0.9662], ["O", 0.8297, 0.1809, 0.9665], ["Nb", 0.676, 0.663, 0.6271], ["O", 0.1514, 0.3185, 0.598], ["O", 0.7405, 0.3187, 0.9206], ["O", 0.6478, 0.8221, 0.5987], ["O", 0.1264, 0.504, 0.8324], ["O", 0.5286, 0.4888, 0.7047], ["Ga", 0.4311, 0.7291, 0.6741], ["Nb", 0.318, 0.6755, 0.9009], ["O", 0.3451, 0.7914, 0.6464], ["Nb", 0.5202, 0.8734, 0.6232], ["O", 0.7047, 0.8164, 0.724], ["Ga", 0.1106, 0.4513, 0.6806], ["O", 0.8309, 0.6879, 0.9679], ["O", 0.3572, 0.6212, 0.796], ["O", 0.1125, 0.5666, 0.9141], ["O", 0.1425, 0.147, 0.9133], ["O", 0.515, 0.0946, 0.9099], ["O", 0.3314, 0.6903, 0.5987], ["O", 0.3115, 0.2427, 0.6921], ["Ga", 0.478, 0.5009, 0.9293], ["O", 0.4788, 0.8491, 0.7033], ["Nb", 0.3667, 0.9113, 0.7215], ["Nb", 0.5271, 0.2132, 0.9384], ["O", 0.7601, 0.3034, 0.7605], ["O", 0.2667, 0.831, 0.9172], ["O", 0.5476, 0.7191, 0.6466]]}, "structure_after_r2scan": {"lattice_angstrom": [[9.228, 5.328, 0.0], [-9.228, 5.328, 0.0], [0.0, 0.0, 48.542]], "sites_fractional": [["Si", 0.0004, 0.4976, 0.5647], ["Si", 0.162, 0.8289, 0.5658], ["Si", 0.0009, 0.9963, 0.564], ["Si", 0.1645, 0.3307, 0.5642], ["Si", 0.3313, 0.6677, 0.5647], ["Si", 0.3371, 0.1725, 0.5656], ["Si", 0.503, 0.503, 0.5642], ["Si", 0.6638, 0.8304, 0.5643], ["Si", 0.5008, 0.9995, 0.5637], ["Si", 0.6665, 0.3323, 0.5645], ["Si", 0.831, 0.666, 0.5645], ["Si", 0.8336, 0.1673, 0.5636], ["C", 0.165, 0.666, 0.5518], ["C", 0.3314, 0.0003, 0.5536], ["C", 0.1678, 0.1656, 0.5518], ["C", 0.3323, 0.4998, 0.5526], ["C", 0.4989, 0.8322, 0.5511], ["C", 0.5007, 0.3344, 0.5515], ["C", 0.6671, 0.6678, 0.5507], ["C", 0.8332, 0.9984, 0.5525], ["C", 0.6665, 0.1659, 0.5512], ["C", 0.834, 0.4996, 0.5523], ["C", 0.9993, 0.8309, 0.5514], ["C", 0.0001, 0.3328, 0.5509], ["Si", 0.1661, 0.6666, 0.5129], ["Si", 0.3325, 0.0001, 0.5134], ["Si", 0.1673, 0.1665, 0.5128], ["Si", 0.333, 0.5001, 0.5131], ["Si", 0.4998, 0.8328, 0.5125], ["Si", 0.4999, 0.3333, 0.5128], ["Si", 0.6668, 0.667, 0.5125], ["Si", 0.8331, 0.9994, 0.5129], ["Si", 0.6667, 0.1665, 0.5126], ["Si", 0.8336, 0.5, 0.5131], ["Si", 0.9999, 0.8325, 0.5127], ["Si", 0.0001, 0.3335, 0.5125], ["C", 0.1667, 0.5, 0.4998], ["C", 0.3333, 0.8333, 0.4998], ["C", 0.1667, 1.0, 0.4998], ["C", 0.3333, 0.3333, 0.4998], ["C", 0.5, 0.6667, 0.4998], ["C", 0.5, 0.1667, 0.4998], ["C", 0.6667, 0.5, 0.4998], ["C", 0.8333, 0.8333, 0.4998], ["C", 0.6667, 1.0, 0.4998], ["C", 0.8333, 0.3333, 0.4998], ["C", 0.0, 0.6667, 0.4998], ["C", 0.0, 0.1667, 0.4998], ["Si", 0.1667, 0.5, 0.4608], ["Si", 0.3333, 0.8333, 0.4608], ["Si", 0.1667, 1.0, 0.4608], ["Si", 0.3333, 0.3333, 0.4608], ["Si", 0.5, 0.6667, 0.4608], ["Si", 0.5, 0.1667, 0.4608], ["Si", 0.6667, 0.5, 0.4608], ["Si", 0.8333, 0.8333, 0.4608], ["Si", 0.6667, 1.0, 0.4608], ["Si", 0.8333, 0.3333, 0.4608], ["Si", 0.0, 0.6667, 0.4608], ["Si", 0.0, 0.1667, 0.4608], ["C", 0.1667, 0.6667, 0.4478], ["C", 0.3333, 0.0, 0.4478], ["C", 0.1667, 0.1667, 0.4478], ["C", 0.3333, 0.5, 0.4478], ["C", 0.5, 0.8333, 0.4478], ["C", 0.5, 0.3333, 0.4478], ["C", 0.6667, 0.6667, 0.4478], ["C", 0.8333, 0.0, 0.4478], ["C", 0.6667, 0.1667, 0.4478], ["C", 0.8333, 0.5, 0.4478], ["C", 0.0, 0.8333, 0.4478], ["C", 0.0, 0.3333, 0.4478], ["Si", 0.1667, 0.6667, 0.4089], ["Si", 0.3333, 0.0, 0.4089], ["Si", 0.1667, 0.1667, 0.4089], ["Si", 0.3333, 0.5, 0.4089], ["Si", 0.5, 0.8333, 0.4089], ["Si", 0.5, 0.3333, 0.4089], ["Si", 0.6667, 0.6667, 0.4089], ["Si", 0.8333, 0.0, 0.4089], ["Si", 0.6667, 0.1667, 0.4089], ["Si", 0.8333, 0.5, 0.4089], ["Si", 0.0, 0.8333, 0.4089], ["Si", 0.0, 0.3333, 0.4089], ["C", 1.0, 0.5, 0.3961], ["C", 0.1667, 0.8333, 0.3961], ["C", 0.0, 0.0, 0.3961], ["C", 0.1667, 0.3333, 0.3961], ["C", 0.3333, 0.6667, 0.3961], ["C", 0.3333, 0.1667, 0.3961], ["C", 0.5, 0.5, 0.3961], ["C", 0.6667, 0.8333, 0.3961], ["C", 0.5, 1.0, 0.3961], ["C", 0.6667, 0.3333, 0.3961], ["C", 0.8333, 0.6667, 0.3961], ["C", 0.8333, 0.1667, 0.3961], ["Si", 1.0, 0.5, 0.3571], ["Si", 0.1667, 0.8333, 0.3571], ["Si", 0.0, 0.0, 0.3571], ["Si", 0.1667, 0.3333, 0.3571], ["Si", 0.3333, 0.6667, 0.3571], ["Si", 0.3333, 0.1667, 0.3571], ["Si", 0.5, 0.5, 0.3571], ["Si", 0.6667, 0.8333, 0.3571], ["Si", 0.5, 1.0, 0.3571], ["Si", 0.6667, 0.3333, 0.3571], ["Si", 0.8333, 0.6667, 0.3571], ["Si", 0.8333, 0.1667, 0.3571], ["C", 0.1667, 0.6667, 0.3441], ["C", 0.3333, 0.0, 0.3441], ["C", 0.1667, 0.1667, 0.3441], ["C", 0.3333, 0.5, 0.3441], ["C", 0.5, 0.8333, 0.3441], ["C", 0.5, 0.3333, 0.3441], ["C", 0.6667, 0.6667, 0.3441], ["C", 0.8333, 0.0, 0.3441], ["C", 0.6667, 0.1667, 0.3441], ["C", 0.8333, 0.5, 0.3441], ["C", 0.0, 0.8333, 0.3441], ["C", 0.0, 0.3333, 0.3441], ["H", 0.1667, 0.6667, 0.322], ["H", 0.3333, 0.0, 0.322], ["H", 0.1667, 0.1667, 0.322], ["H", 0.3333, 0.5, 0.322], ["H", 0.5, 0.8333, 0.322], ["H", 0.5, 0.3333, 0.322], ["H", 0.6667, 0.6667, 0.322], ["H", 0.8333, 0.0, 0.322], ["H", 0.6667, 0.1667, 0.322], ["H", 0.8333, 0.5, 0.322], ["H", 0.0, 0.8333, 0.322], ["H", 0.0, 0.3333, 0.322], ["Si", 0.9994, 0.5011, 0.9995], ["Si", 0.1645, 0.8311, 0.0013], ["Si", 0.9994, 0.997, 1.0], ["Si", 0.1674, 0.3318, 0.9991], ["Si", 0.3335, 0.6685, 0.9991], ["Si", 0.3352, 0.1655, 0.0003], ["Si", 0.4978, 0.5, 0.9993], ["Si", 0.6689, 0.8334, 0.9998], ["Si", 0.5022, 0.0029, 0.0004], ["Si", 0.6653, 0.3328, 0.0015], ["Si", 0.8316, 0.6678, 0.0014], ["Si", 0.8338, 0.1694, 0.9994], ["C", 0.1661, 0.6652, 0.0128], ["C", 0.3337, 0.9991, 0.0128], ["C", 0.1674, 0.1648, 0.0126], ["C", 0.3319, 0.5007, 0.0122], ["C", 0.5019, 0.8349, 0.0123], ["C", 0.4987, 0.3335, 0.013], ["C", 0.6644, 0.6662, 0.0132], ["C", 0.8343, 0.0011, 0.0121], ["C", 0.6671, 0.167, 0.0136], ["C", 0.8332, 0.5005, 0.0128], ["C", 0.9994, 0.833, 0.0138], ["C", 0.0015, 0.3352, 0.0122], ["Si", 0.1663, 0.6655, 0.0518], ["Si", 0.3335, 1.0, 0.0519], ["Si", 0.1668, 0.1662, 0.0517], ["Si", 0.3328, 0.5002, 0.0513], ["Si", 0.5006, 0.8335, 0.0516], ["Si", 0.4993, 0.3333, 0.0519], ["Si", 0.6658, 0.6666, 0.0519], ["Si", 0.8334, 0.0002, 0.0515], ["Si", 0.6667, 0.1663, 0.0521], ["Si", 0.8335, 0.5, 0.0519], ["Si", 0.9998, 0.8335, 0.0522], ["Si", 0.0006, 0.334, 0.0514], ["C", 0.1667, 0.5, 0.0647], ["C", 0.3333, 0.8333, 0.0647], ["C", 0.1667, 1.0, 0.0647], ["C", 0.3333, 0.3333, 0.0647], ["C", 0.5, 0.6667, 0.0647], ["C", 0.5, 0.1667, 0.0647], ["C", 0.6667, 0.5, 0.0647], ["C", 0.8333, 0.8333, 0.0647], ["C", 0.6667, 1.0, 0.0647], ["C", 0.8333, 0.3333, 0.0647], ["C", 0.0, 0.6667, 0.0647], ["C", 0.0, 0.1667, 0.0647], ["Si", 0.1667, 0.5, 0.1037], ["Si", 0.3333, 0.8333, 0.1037], ["Si", 0.1667, 1.0, 0.1037], ["Si", 0.3333, 0.3333, 0.1037], ["Si", 0.5, 0.6667, 0.1037], ["Si", 0.5, 0.1667, 0.1037], ["Si", 0.6667, 0.5, 0.1037], ["Si", 0.8333, 0.8333, 0.1037], ["Si", 0.6667, 1.0, 0.1037], ["Si", 0.8333, 0.3333, 0.1037], ["Si", 0.0, 0.6667, 0.1037], ["Si", 0.0, 0.1667, 0.1037], ["C", 0.1667, 0.6667, 0.1167], ["C", 0.3333, 0.0, 0.1167], ["C", 0.1667, 0.1667, 0.1167], ["C", 0.3333, 0.5, 0.1167], ["C", 0.5, 0.8333, 0.1167], ["C", 0.5, 0.3333, 0.1167], ["C", 0.6667, 0.6667, 0.1167], ["C", 0.8333, 0.0, 0.1167], ["C", 0.6667, 0.1667, 0.1167], ["C", 0.8333, 0.5, 0.1167], ["C", 0.0, 0.8333, 0.1167], ["C", 0.0, 0.3333, 0.1167], ["Si", 0.1667, 0.6667, 0.1556], ["Si", 0.3333, 0.0, 0.1556], ["Si", 0.1667, 0.1667, 0.1556], ["Si", 0.3333, 0.5, 0.1556], ["Si", 0.5, 0.8333, 0.1556], ["Si", 0.5, 0.3333, 0.1556], ["Si", 0.6667, 0.6667, 0.1556], ["Si", 0.8333, 0.0, 0.1556], ["Si", 0.6667, 0.1667, 0.1556], ["Si", 0.8333, 0.5, 0.1556], ["Si", 0.0, 0.8333, 0.1556], ["Si", 0.0, 0.3333, 0.1556], ["C", 1.0, 0.5, 0.1685], ["C", 0.1667, 0.8333, 0.1685], ["C", 0.0, 0.0, 0.1685], ["C", 0.1667, 0.3333, 0.1685], ["C", 0.3333, 0.6667, 0.1685], ["C", 0.3333, 0.1667, 0.1685], ["C", 0.5, 0.5, 0.1685], ["C", 0.6667, 0.8333, 0.1685], ["C", 0.5, 1.0, 0.1685], ["C", 0.6667, 0.3333, 0.1685], ["C", 0.8333, 0.6667, 0.1685], ["C", 0.8333, 0.1667, 0.1685], ["Si", 1.0, 0.5, 0.2075], ["Si", 0.1667, 0.8333, 0.2075], ["Si", 0.0, 0.0, 0.2075], ["Si", 0.1667, 0.3333, 0.2075], ["Si", 0.3333, 0.6667, 0.2075], ["Si", 0.3333, 0.1667, 0.2075], ["Si", 0.5, 0.5, 0.2075], ["Si", 0.6667, 0.8333, 0.2075], ["Si", 0.5, 1.0, 0.2075], ["Si", 0.6667, 0.3333, 0.2075], ["Si", 0.8333, 0.6667, 0.2075], ["Si", 0.8333, 0.1667, 0.2075], ["C", 0.1667, 0.6667, 0.2205], ["C", 0.3333, 0.0, 0.2205], ["C", 0.1667, 0.1667, 0.2205], ["C", 0.3333, 0.5, 0.2205], ["C", 0.5, 0.8333, 0.2205], ["C", 0.5, 0.3333, 0.2205], ["C", 0.6667, 0.6667, 0.2205], ["C", 0.8333, 0.0, 0.2205], ["C", 0.6667, 0.1667, 0.2205], ["C", 0.8333, 0.5, 0.2205], ["C", 0.0, 0.8333, 0.2205], ["C", 0.0, 0.3333, 0.2205], ["H", 0.1667, 0.6667, 0.2425], ["H", 0.3333, 0.0, 0.2425], ["H", 0.1667, 0.1667, 0.2425], ["H", 0.3333, 0.5, 0.2425], ["H", 0.5, 0.8333, 0.2425], ["H", 0.5, 0.3333, 0.2425], ["H", 0.6667, 0.6667, 0.2425], ["H", 0.8333, 0.0, 0.2425], ["H", 0.6667, 0.1667, 0.2425], ["H", 0.8333, 0.5, 0.2425], ["H", 0.0, 0.8333, 0.2425], ["H", 0.0, 0.3333, 0.2425], ["Ga", 0.8838, 0.2257, 0.7719], ["O", 0.8277, 0.6779, 0.598], ["O", 0.8765, 0.0779, 0.752], ["O", 0.1427, 0.8088, 0.6001], ["O", 0.9648, 0.7535, 0.92], ["Ga", 0.4871, 0.2589, 0.7062], ["Nb", 0.9813, 0.1277, 0.8979], ["O", 0.995, 0.5067, 0.9645], ["O", 0.3136, 0.4313, 0.7428], ["O", 0.6821, 0.316, 0.6962], ["O", 0.7205, 0.5418, 0.7534], ["O", 0.974, 0.9814, 0.6991], ["Nb", 0.2427, 0.5282, 0.7619], ["O", 0.5891, 0.3458, 0.8047], ["O", 0.2589, 0.6771, 0.741], ["O", 0.6099, 0.4665, 0.6428], ["Nb", 0.8247, 0.9822, 0.7183], ["O", 0.3429, 0.1962, 0.6008], ["O", 0.3442, 0.5037, 0.9099], ["O", 0.0515, 0.205, 0.6437], ["O", 0.4505, 0.8697, 0.8173], ["O", 0.0526, 0.3965, 0.7677], ["O", 0.6638, 0.3256, 0.5975], ["O", 0.1672, 0.3143, 0.9657], ["O", 0.7627, 0.0808, 0.8801], ["Ga", 0.1576, 0.1547, 0.6176], ["O", 0.4771, 0.2525, 0.7449], ["O", 0.977, 0.2689, 0.9169], ["O", 0.4954, 0.7973, 0.9149], ["O", 0.3229, 0.0581, 0.8108], ["O", 0.1024, 0.2753, 0.697], ["Ga", 0.4859, 0.1895, 0.8256], ["Nb", 0.9656, 0.3034, 0.8411], ["Nb", 0.9738, 0.3081, 0.6248], ["O", 0.0174, 0.9922, 0.5979], ["Ga", 0.3333, 0.9158, 0.7935], ["O", 0.5285, 0.173, 0.6492], ["Nb", 0.6897, 0.1978, 0.8846], ["O", 0.0389, 0.1977, 0.8611], ["O", 0.3077, 0.5291, 0.6857], ["Ga", 0.1657, 0.1561, 0.9509], ["O", 0.5061, 0.992, 0.5974], ["Ga", 0.6848, 0.6082, 0.7208], ["O", 0.838, 0.276, 0.6522], ["O", 0.3363, 0.1589, 0.9653], ["Ga", 0.8989, 0.335, 0.9433], ["O", 0.669, 0.834, 0.9651], ["O", 0.8709, 0.2039, 0.8099], ["Ga", 0.5281, 0.293, 0.6227], ["Ga", 0.0099, 0.8434, 0.6252], ["Ga", 0.5089, 0.847, 0.9506], ["O", 0.5065, 0.0088, 0.9657], ["Ga", 0.1677, 0.6622, 0.6225], ["O", 0.8513, 0.3522, 0.8632], ["Nb", 0.3029, 0.6826, 0.8233], ["O", 0.0457, 0.7076, 0.6475], ["O", 0.7453, 0.0734, 0.6981], ["O", 0.02, 0.5206, 0.6953], ["O", 0.5552, 0.1814, 0.8581], ["O", 0.1398, 0.0237, 0.6457], ["Ga", 0.3211, 0.3884, 0.7063], ["O", 0.3181, 0.6782, 0.864], ["Nb", 0.6344, 0.3549, 0.7667], ["O", 0.3961, 0.9498, 0.7582], ["Nb", 0.0991, 0.7066, 0.9353], ["O", 0.0152, 0.4905, 0.5988], ["Nb", 0.0146, 0.6833, 0.6864], ["O", 0.3426, 0.6905, 0.9655], ["O", 0.4801, 0.3206, 0.9206], ["O", 0.1186, 0.487, 0.6432], ["O", 0.8451, 0.6558, 0.699], ["O", 0.6219, 0.9836, 0.6489], ["Nb", 0.6587, 0.167, 0.6743], ["O", 0.8335, 0.7801, 0.6434], ["O", 0.6584, 0.3218, 0.968], ["O", 0.1532, 0.8198, 0.9679], ["O", 0.0046, 0.9919, 0.9658], ["O", 0.1753, 0.8301, 0.7058], ["O", 0.6606, 0.6427, 0.9196], ["O", 0.521, 0.5165, 0.5972], ["O", 0.8524, 0.9437, 0.914], ["O", 0.4657, 0.0636, 0.7022], ["O", 0.845, 0.1805, 0.5973], ["Nb", 0.8167, 0.7841, 0.9366], ["O", 0.182, 0.7276, 0.8034], ["Ga", 0.1155, 0.1213, 0.6771], ["O", 0.4947, 0.4988, 0.9664], ["O", 0.832, 0.1794, 0.9662], ["Nb", 0.6633, 0.6417, 0.6267], ["O", 0.1483, 0.3101, 0.598], ["O", 0.7448, 0.311, 0.9203], ["O", 0.6473, 0.8196, 0.5985], ["O", 0.1179, 0.4723, 0.8311], ["O", 0.525, 0.4603, 0.7049], ["Ga", 0.4229, 0.7075, 0.6731], ["Nb", 0.3126, 0.6568, 0.902], ["O", 0.3394, 0.7763, 0.6465], ["Nb", 0.5154, 0.8612, 0.6226], ["O", 0.6994, 0.7867, 0.7247], ["Ga", 0.109, 0.429, 0.6799], ["O", 0.8283, 0.681, 0.9681], ["O", 0.3521, 0.587, 0.796], ["O", 0.1092, 0.5545, 0.9155], ["O", 0.1454, 0.138, 0.9138], ["O", 0.5199, 0.084, 0.9111], ["O", 0.329, 0.6855, 0.5984], ["O", 0.3068, 0.2175, 0.6917], ["Ga", 0.4807, 0.4898, 0.9297], ["O", 0.4687, 0.8189, 0.7035], ["Nb", 0.3605, 0.8847, 0.7218], ["Nb", 0.5294, 0.2037, 0.9391], ["O", 0.7446, 0.2681, 0.7624], ["O", 0.2653, 0.8184, 0.9171], ["O", 0.5378, 0.6995, 0.6453]]}, "definitions": "The barrier for holes is the channel's valence edge less the insulator's, and that for electrons is the insulator's conduction edge less the channel's. By our own rule, the glass's valence edge passes over one filled level for every 20 anions, which in oxides usually puts it 0.2 to 0.7 eV under the highest, and with nitrogen can put it further. Its conduction edge passes over up to as many empty levels that are spread over fewer than ten atoms.", "run_times": ["r²SCAN and HSE06 on the channel's crystal (8 atoms): 8 s on 16 vCPUs (Intel Xeon).", "melt, quench and vibrations of the glass with PET-MAD, 6 runs (108 atoms): 2,127 to 2,762 s each on 4 vCPUs (AMD EPYC).", "r²SCAN relaxation of the glass in the DFT code, 6 runs (108 atoms): 172 to 820 s each on 16 vCPUs (AMD EPYC, Intel Xeon).", "levels of the glass in the DFT code, once with HSE06 and twice with dielectric-dependent PBE0, 6 runs (108 atoms): 312 to 695 s each on 16 vCPUs (AMD EPYC, Intel Xeon).", "melt and quench of the insulator on the channel with PET-MAD, 10 runs (282 atoms): 918 to 2,003 s each on 16 vCPUs (AMD EPYC, Intel Xeon).", "r²SCAN relaxation of the stack in the DFT code, 10 runs (378 atoms): 233 to 570 s each on 16 vCPUs (AMD EPYC, Intel Xeon)."]}